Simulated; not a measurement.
{"formula": "GaS", "space_group": "R-3m", "property": "surface energy and band edges", "of": {"face": "(0 0 0 1)", "termination": "S, with Ga at 1.07 Å beneath it as cut"}, "method": {"name": "r²SCAN+rVV10 on a slab, with HSE06 for the band edges that are marked so", "program": "dft", "known_error": "In our tests on ten faces, ionisation energies were on average 0.4 eV off in HSE06 and 0.8 in r²SCAN, and up to 1.1 and 1.7 too low (MgO), and seven faces' affinities 0.3 and 0.4 eV off on average, and up to 0.9 and 1.2; the surface energy is untested."}, "notes": ["Layers, chains or molecules can stay where the learned potential left them, with forces under the limit, so the outer atoms' moves are unsure.", "The cut breaks no bond between nearest neighbours.", "The slab is bare and stoichiometric. A learned potential (PET-OMat) chose its cut and starting positions, from which r²SCAN+rVV10 relaxed it, with its middle held. A reconstruction may have been missed.", "The remaining notes are on the crystal's structure and ground state.", "A real form can lie above another if it is made at high pressure or temperature. DFT can also misrank two forms, as r²SCAN puts rutile above anatase, and hcp Co above bcc.", "The gap in r²SCAN+rVV10 is typically 20 to 30% too narrow, by our tests."], "values": {"surface_energy_J_per_m2": 0.13, "cleavage_energy_meV_per_A2": 16.4, "ionisation_energy_eV": 5.75, "electron_affinity_eV": 3.81, "ionisation_energy_hse06_eV": 6.06, "electron_affinity_hse06_eV": 3.65, "gap_at_face_eV": 1.94, "tensile_surface_stress_averaged_over_directions_N_per_m": 0.0, "outer_atoms_move_out_from_slab_middle_A": {"S": 0.0}}, "measured": ["Measured on GaS (P63/mmc): ionisation energy 6.5 eV (ultraviolet photoemission in ultrahigh vacuum).", "Measured on GaS (P63/mmc): ionisation energy 6.5 eV."], "structure": {"cell": {"a": 3.588, "c": 23.256}, "sites": [["Ga", "6c", 0, 0, 0.0523], ["S", "6c", 0, 0, 0.2351]], "relaxed_in": "r²SCAN+rVV10", "starting_structure": "a calculated one from the Materials Project", "slab": {"atoms": 12, "thickness_A": 23.3, "surface_cell": {"a": 3.59, "b": 3.59, "gamma": 120.0}}}, "ground_state": {"method": "r²SCAN+rVV10", "program": "dft", "energy_above_hull_meV_per_atom": 6, "magnetic_order": "none"}, "notes_on_the_results": {"notes": ["The remaining notes are on the crystal's structure and ground state.", "The crystal lies 6 meV per atom above another structure of this formula, a measured one (COD 9008966) in space group P6_3/mmc."]}, "run_times": {"this_property": ["The learned potential PET-OMat, first guess at the structure, which DFT may not use (4 atoms): 8 s on 4 vCPUs (Intel Xeon).", "The learned potential PET-OMat, screening and relaxations of candidate slabs (at most 128 atoms, 12 faces): 1.7 min on 16 vCPUs (AMD EPYC).", "r²SCAN+rVV10 relaxation in a fixed cell, 2 runs (25 k-points, cell with vacuum, 2 steps): 7 s (8 atoms) and 11 s (12 atoms) on 4 vCPUs (AMD EPYC).", "r²SCAN+rVV10 single point, 4 runs: from 5 s (4 atoms, 144 k-points) to 8 s (12 atoms, 36 k-points, cell with vacuum) on 4 vCPUs (AMD EPYC), summing to 27 s.", "r²SCAN+rVV10 single point with band energies, 2 runs: 5 s (4 atoms, 100 k-points, bands at 1 k-point) and 11 s (12 atoms, 36 k-points, bands at 19 k-points, cell with vacuum) on 4 vCPUs (AMD EPYC).", "HSE06 single point with band energies (4 atoms, 100 k-points, bands at 2 k-points): 6 s on 16 vCPUs (AMD EPYC).", "HSE06 single point (8 atoms, 16 k-points, cell with vacuum): 9 s on 16 vCPUs (AMD EPYC).", "Together these used 36 vCPU-minutes."]}}